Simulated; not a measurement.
{"formula": "C6H7N2NaO6", "space_group": "P-1", "property": "band gap", "method": {"name": "HSE06, without phonons or spin–orbit coupling, but for the values that name the coupling", "program": "dft"}, "notes": ["Coordinates of k are in the reciprocal axes of the conventional cell."], "structure": {"cell": {"a": 7.494, "b": 7.701, "c": 8.247, "alpha": 70.65, "beta": 71.71, "gamma": 85.95}, "sites": [["Na", "2i", 0.2235, 0.0246, 0.359], ["C", "2i", 0.1444, 0.6463, 0.2567], ["C", "2i", 0.2686, 0.3417, 0.9286], ["C", "2i", 0.3555, 0.6472, 0.1824], ["C", "2i", 0.3594, 0.8769, 0.8796], ["C", "2i", 0.3714, 0.4624, 0.7619], ["C", "2i", 0.4583, 0.7625, 0.0117], ["O", "2i", 0.0443, 0.5131, 0.2893], ["O", "2i", 0.0667, 0.8393, 0.6474], ["O", "2i", 0.0856, 0.7955, 0.2955], ["O", "2i", 0.1911, 0.8306, 0.9166], ["O", "2i", 0.257, 0.2024, 0.54], ["O", "2i", 0.4547, 1.0041, 0.7442], ["N", "2i", 0.3541, 0.2324, 0.042], ["N", "2i", 0.441, 0.5324, 0.2934], ["H", "2i", 0.0605, 0.2114, 0.6416], ["H", "2i", 0.024, 0.7129, 0.6787], ["H", "2i", 0.1091, 0.8443, 0.7478], ["H", "2i", 0.1162, 0.3338, 0.9702], ["H", "2i", 0.3189, 0.3248, 0.4689], ["H", "2i", 0.3021, 0.5557, 0.6718], ["H", "2i", 0.3339, 0.1301, 0.618]], "relaxed_in": "r²SCAN+rVV10", "starting_structure": "a measured one from the Crystallography Open Database"}, "values": {"band_gap_eV": 4.34, "gap_type": "direct", "valence_top_at": "zone-boundary point k = (0.5, 0.5, 0.5)", "conduction_bottom_at": "zone-boundary point k = (0.5, 0.5, 0.5)", "least_direct_gap_eV": 4.34, "band_gap_with_spin_orbit_eV": 4.34}, "ground_state": {"method": "r²SCAN+rVV10", "program": "dft", "energy_above_hull_meV_per_atom": 170, "band_gap_eV": 3.1, "magnetic_order": "none"}, "notes_on_the_results": {"notes": ["Spin–orbit coupling doesn't change the gap in r²SCAN on this structure, and so is taken not to change HSE06's.", "The remaining notes are on the crystal's structure and ground state.", "Its volume ends 5% smaller than in the measured structure from which it began. The calculation leaves out thermal and zero-point expansion."], "on_the_method": {"known_error": "In our tests on crystals other than halides to which it gave 4 to 6 eV, HSE06 missed 14 measured band gaps by 0.4 eV on average, nearly always too narrow, and 28 edges of absorption by as much, either way."}}, "run_times": {"this_property": ["HSE06 single point with band energies (44 atoms, 12 k-points, bands at 4 k-points): 28 s on 16 vCPUs (AMD EPYC).", "r²SCAN single point, 2 runs (44 atoms): 7 s (3×3×3 k-mesh) and 17 s (96 k-points) on 16 vCPUs (AMD EPYC).", "r²SCAN single point with band energies, 2 runs (44 atoms, 3×3×3 k-mesh): 7 s (bands at 7 k-points) and 17 s (bands at 78 k-points) on 16 vCPUs (AMD EPYC).", "r²SCAN+SOC single point with band energies (44 atoms, 3×3×3 k-mesh, with a search for the band edges over many further k-points): 26 s on 16 vCPUs (AMD EPYC).", "Together these used 27 vCPU-minutes.", "Of these, the runs added for a study of the band edges with spin–orbit coupling (methods run: r²SCAN, r²SCAN+SOC) used 20 vCPU-minutes.", "A calculation may also rest on runs that weren't added for it."]}}